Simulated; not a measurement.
{"material": "Hf0.5Zr0.5O2 with Al on 6.25% of the cation sites and compensating vacancies on 1.56% of the O sites, as a (001) film at +1% biaxial strain", "series": ["Hf0.5Zr0.5O2 with 2 Al on cation sites and 1 anion vacancy, in a cell of 32 formula units, as a (001) film: the strain changes", "Fluorite oxides with 2 Al on cation sites and 1 anion vacancy, in a cell of 32 formula units, as a (001) film at +1% strain: the host changes", "Hf0.5Zr0.5O2 with 2 X on cation sites and 1 anion vacancy, in a cell of 32 formula units, as a (001) film at +1% strain: the element X changes"], "method": "Plane-wave PAW DFT in our DFT code, with static nuclei, in a neutral periodic cell of 32 formula units, Hf15Zr15Al2O63. Structures were searched with the learned potential PET-MAD, which also proposed the steps, and relaxed on r²SCAN+rVV10's forces at the k-point (¼, ¼, ¼). Values in r²SCAN, PBEsol and LDA are each relaxed again in that functional, on its own lattice, and HSE06's are single points on the r²SCAN+rVV10 structures. Energies, gaps and charges are taken on four k-points that include Γ, after a search for lower electronic states, which also tries spin in the main method, and in the others if the gap is narrow. A gap is between the last filled and the first empty level there, a defect's included. The smooth cutoff is centred at 570 eV, or 510 eV in HSE06. The film is a bulk cell with no surfaces, whose plane is held at this strain from the same composition's stress-free polar phase (positive is tensile). It can stretch and shear out of that plane. The polar phase's long axis is a, its polar and spacer layers alternate along b, and its polar axis is c. Space groups are those of the pure oxides. The starting state was tested for a plateau by relaxing its atoms further, towards 0.001 eV/Å, and then its cell if they moved, and any fall of over 0.5 meV per formula unit was kept. The reversed states and any minimum on a route weren't tested so. The cations are in one fixed quasi-random arrangement. Coordinations are Hoppe's effective ones, with their weighted bond lengths. The dopants' and vacancies' sites aren't searched again in the reversed state, so it can differ in energy. Uniform reversal is a climbing elastic band on which the rows of anions along c are held in step, as is the ions' net shift along a and b. The atoms are otherwise free. A barrier is its top over the starting state. That top wasn't tested for a second unstable direction, so a lower way may lie beside it. The polarisation is half the charge that a reversal moves along c, by Berry phases. Those phases, and the images' and the reversed state's energies, are at (¼, ¼, ¼). The steepest slope is the field along c at which the band's own path would run downhill throughout. Nothing is relaxed in a field, so it only estimates the intrinsic coercive field. Real films switch by nuclei and moving walls, at lower fields. The free path holds no atoms, and its barrier depends on the cell's size. It was searched with PET-MAD, on which its way between the saddles rests. The other methods have only the saddle that is highest in the main one.", "known_errors": ["The checks against measurements give mean differences, for r²SCAN+rVV10 unless another method is named. Our marks were set beforehand. A value's is in brackets, and changes between compositions or stresses have to be within 50% of their size, with 80% going the right way.", "The polarisation by the tetragonal route, against spontaneous ones inferred from Y-doped HfO2 films: 12% off on 3 values (mark 20%). This met our marks.", "That polarisation, against √3 times the remanent one of (111) HfO2 films with Ce, Y or Zr: 2.1 times as large on 5 values (mark 20%); the changes are 46% off; 2 of 2 go the right way. This missed our marks. A remanent value counts only the part of a film that is polar and switches.", "The steepest slope of a uniform reversal's energy against its polarisation, on the route where it's least, against the coercive fields along c of (111) HfO2 films with Ce, Y or Zr: 7.7 times as large on 5 values (mark 50%). This missed our marks. Films switch by nuclei and moving walls.", "Barriers have no measured values. Other dopants weren't checked, nor the effects of vacancies or strain.", "VASP's r²SCAN+rVV10 differs by 4% on 22 barriers (of 74 meV per formula unit on average).", "In undoped crystals, on 24 barriers (of 106 meV per formula unit on average), the differences from the RPA are 5% for r²SCAN+rVV10, 7% for r²SCAN, 5% for PBEsol, 9% for LDA and 12% for HSE06.", "The free path is searched twice, the second time harder, and the lower sound one is kept. ", "Our DFT code warns that the Berry phases' mesh is coarse, but 2×2×4 k-points changed 15 polarisations by 0.3% at most.", "Another quasi-random arrangement of the dopants changed 48 uniform barriers by 11% on average, and 37 meV per formula unit at most."], "doubts": ["Some of these results are doubtful; see the notes after them."], "starting_state": {"r²SCAN+rVV10": {"a_b_c_A": [5.293, 5.069, 5.023], "angles_deg": [90.2, 90.1, 90.0], "volume_per_cation_site_A3": 33.69, "by_element": {"Al": {"coordination": 4.9, "bond_A": 1.898, "bader_charge_e": 2.59}, "Hf": {"coordination": 6.5, "bond_A": 2.129, "bader_charge_e": 2.73}, "Zr": {"coordination": 6.4, "bond_A": 2.139, "bader_charge_e": 2.69}, "O": {"coordination": 3.2, "bond_A": 2.117, "bader_charge_e": -1.37}}, "mean_anion_shifts_from_fluorite_A": {"tetragonal_along_a": 0.368, "polar_along_c": 0.225, "antipolar_along_c": 0.243}, "mean_stress_in_the_plane_GPa": 4.0}, "gap_eV": {"r²SCAN+rVV10": 3.98, "HSE06": 5.11}}, "uniform_reversal": {"by the tetragonal structure": {"motion": "The threefold oxygens go back through their fluorite sites, and the same layers end polar.", "barrier_meV_per_formula_unit": {"r²SCAN+rVV10": 42.2, "r²SCAN": 35.9, "PBEsol": 39.6, "LDA": 46.3, "HSE06": 36.3}, "polarisation_uC_per_cm2": {"r²SCAN+rVV10": 39.4, "r²SCAN": 36.7, "PBEsol": 41.0, "LDA": 44.2}, "reversed_state's_energy_meV_per_formula_unit": {"r²SCAN+rVV10": 35.0, "r²SCAN": 32.4, "PBEsol": 31.0, "LDA": 35.1}, "no_field": "In r²SCAN+rVV10, r²SCAN, PBEsol and LDA the band takes another way, or is too irregular for one.", "r²SCAN+rVV10": {"tetragonal_minimum": "a distorted one, in which only 34% of the Hf and Zr that could have eight bonds keep them", "note": "A structure on the way lies below both polar states, so they're only metastable against it.", "anions'_mean_travel_against_the_cations_A": 0.439, "effective_charge_of_an_anion_over_that_travel_e": -1.92, "images": {"charge_switched_uC_per_cm2": [0.0, 4.2, 9.6, 15.2, 20.4, 23.7, 22.9, 27.4, 32.0, 37.8, 41.9, 40.7, 40.2, 39.4, 39.2, 38.7, 38.1, 37.6, 41.0, 49.3, 58.1, 65.8, 73.1, 78.8], "energy_meV_per_formula_unit": [0.0, 3.4, 11.2, 18.5, 21.4, 21.3, 22.4, 18.2, 10.7, -7.0, -16.4, -1.5, 11.5, 19.8, 21.4, 18.0, 13.4, 11.3, 14.9, 26.6, 38.2, 42.5, 38.9, 35.0], "largest_force_left_eV_per_A": 0.08}}, "top": {"r²SCAN+rVV10": {"a_b_c_A": [5.293, 5.069, 5.047], "angles_deg": [89.8, 88.0, 90.0], "volume_per_cation_site_A3": 33.83, "by_element": {"Al": {"coordination": 4.8, "bond_A": 1.907, "bader_charge_e": 2.6}, "Hf": {"coordination": 6.2, "bond_A": 2.115, "bader_charge_e": 2.73}, "Zr": {"coordination": 6.0, "bond_A": 2.118, "bader_charge_e": 2.68}, "O": {"coordination": 3.1, "bond_A": 2.102, "bader_charge_e": -1.37}}, "mean_anion_shifts_from_fluorite_A": {"tetragonal_along_a": 0.361, "polar_along_c": -0.139, "antipolar_along_c": -0.173}, "mean_stress_in_the_plane_GPa": 2.0}, "gap_eV": {"r²SCAN+rVV10": 4.0, "HSE06": 5.13}}}, "with the layers changing roles": {"motion": "The spacer layers turn polar as the polar ones turn into spacers. Halfway is the Pbcn structure, or the tetragonal one where the antipolar shift vanishes.", "barrier_meV_per_formula_unit": {"r²SCAN+rVV10": 22.9, "LDA": 27.8}, "HSE06_along_the_band": {"about": "The r²SCAN+rVV10 top is image 11, where the start is 0. HSE06 was run on each inner image whose r²SCAN+rVV10 energy over the start is positive and exceeds 80% of HSE06's at that top, and its highest counts as its top. Its own path wasn't relaxed.", "energy_by_image_meV_per_formula_unit": {"4": 8.0, "5": 12.8, "6": 12.4, "7": -0.2, "10": -5.9, "11": 11.7, "the band's end": 13.8}}, "polarisation_uC_per_cm2": {"r²SCAN+rVV10": 38.5, "LDA": 42.9}, "steepest_slope_as_a_field_there_and_back_MV_per_cm": {"r²SCAN+rVV10": [18.9, 14.7], "LDA": [24.0, 20.3]}, "reversed_state's_energy_meV_per_formula_unit": {"r²SCAN+rVV10": 17.2, "LDA": 19.9}, "antipolar_shift_near_halfway_A": {"r²SCAN+rVV10": 0.22, "LDA": 0.21}, "r²SCAN+rVV10": {"note": "A structure on the way lies below both polar states, so they're only metastable against it.", "anions'_mean_travel_against_the_cations_A": 0.427, "effective_charge_of_an_anion_over_that_travel_e": -1.92, "images": {"charge_switched_uC_per_cm2": [0.0, 1.3, 3.0, 6.0, 10.3, 15.9, 22.5, 31.9, 39.0, 46.8, 52.8, 63.1, 76.9], "energy_meV_per_formula_unit": [0.0, 0.4, 2.0, 5.7, 12.2, 19.8, 23.0, 15.8, -4.0, -11.5, 11.0, 23.1, 17.2], "largest_force_left_eV_per_A": 0.03}}, "top": {"r²SCAN+rVV10": {"a_b_c_A": [5.293, 5.069, 5.065], "angles_deg": [89.9, 85.6, 90.0], "volume_per_cation_site_A3": 33.88, "by_element": {"Al": {"coordination": 4.8, "bond_A": 1.89, "bader_charge_e": 2.59}, "Hf": {"coordination": 6.3, "bond_A": 2.116, "bader_charge_e": 2.73}, "Zr": {"coordination": 6.1, "bond_A": 2.118, "bader_charge_e": 2.68}, "O": {"coordination": 3.1, "bond_A": 2.103, "bader_charge_e": -1.37}}, "mean_anion_shifts_from_fluorite_A": {"tetragonal_along_a": 0.377, "polar_along_c": -0.126, "antipolar_along_c": 0.21}, "mean_stress_in_the_plane_GPa": 0.6}, "gap_eV": {"r²SCAN+rVV10": 3.96, "HSE06": 5.08}}}, "across the cation planes": {"motion": "The threefold oxygens go on through a plane of cations, by the Pbcm structure. That moves charge the opposite way to the other two routes.", "barrier_meV_per_formula_unit": {"r²SCAN+rVV10": 156.4, "r²SCAN": 174.0, "PBEsol": 153.6, "LDA": 144.2, "HSE06": 188.9}, "polarisation_uC_per_cm2": {"r²SCAN+rVV10": 74.2, "r²SCAN": 76.1, "PBEsol": 72.8, "LDA": 71.6}, "steepest_slope_as_a_field_there_and_back_MV_per_cm": {"r²SCAN+rVV10": [18.2, 15.2], "r²SCAN": [19.0, 16.3], "PBEsol": [18.1, 15.4], "LDA": [18.6, 16.1]}, "reversed_state's_energy_meV_per_formula_unit": {"r²SCAN+rVV10": 11.5, "r²SCAN": 10.6, "PBEsol": 10.1, "LDA": 10.6}, "r²SCAN+rVV10": {"anions'_mean_travel_against_the_cations_A": 0.777, "effective_charge_of_an_anion_over_that_travel_e": -2.04, "images": {"charge_switched_uC_per_cm2": [0.0, 8.0, 18.8, 34.0, 53.0, 75.9, 95.1, 113.4, 128.6, 140.7, 148.4], "energy_meV_per_formula_unit": [0.0, 9.1, 43.2, 95.5, 136.5, 156.3, 140.6, 101.5, 54.3, 20.9, 11.5], "largest_force_left_eV_per_A": 0.05}}, "top": {"r²SCAN+rVV10": {"a_b_c_A": [5.293, 5.069, 4.9], "angles_deg": [89.9, 90.0, 90.0], "volume_per_cation_site_A3": 32.86, "by_element": {"Al": {"coordination": 5.2, "bond_A": 1.936, "bader_charge_e": 2.59}, "Hf": {"coordination": 6.4, "bond_A": 2.137, "bader_charge_e": 2.72}, "Zr": {"coordination": 6.3, "bond_A": 2.144, "bader_charge_e": 2.67}, "O": {"coordination": 3.1, "bond_A": 2.114, "bader_charge_e": -1.37}}, "mean_anion_shifts_from_fluorite_A": {"tetragonal_along_a": 0.364, "polar_along_c": 0.608, "antipolar_along_c": 0.608}, "mean_stress_in_the_plane_GPa": 6.8}, "gap_eV": {"r²SCAN+rVV10": 3.76, "HSE06": 4.87}}}}, "easiest_uniform_route": {"r²SCAN+rVV10": "with the layers changing roles", "LDA": "with the layers changing roles"}, "lowest_free_path_found": {"search": "PET-MAD relaxed 14 paths, towards 3 reversed states. The one that was kept, by its r²SCAN+rVV10 top, began as the route with the layers changing roles, taken as a moving front. It has 2 high summits in PET-MAD, of which r²SCAN+rVV10 refined 1.", "barrier_meV_per_formula_unit": {"r²SCAN+rVV10": 19.7, "r²SCAN": 12.0, "PBEsol": 13.7, "LDA": 22.1}, "PET-MAD": {"deepest_well_on_the_way_under_both_polar_states_meV_per_formula_unit": 37}, "r²SCAN+rVV10": {"barrier_eV_per_cell": 0.63, "barrier_over_the_lowest_uniform_one": 0.86, "rows_of_oxygen_at_the_top": {"under a fifth of the way": 0, "on their way": 7, "over four fifths of the way": 9}}, "top": {"r²SCAN+rVV10": {"a_b_c_A": [5.293, 5.069, 5.068], "angles_deg": [90.1, 85.3, 90.0], "volume_per_cation_site_A3": 33.88, "by_element": {"Al": {"coordination": 4.8, "bond_A": 1.888, "bader_charge_e": 2.59}, "Hf": {"coordination": 6.4, "bond_A": 2.118, "bader_charge_e": 2.73}, "Zr": {"coordination": 6.2, "bond_A": 2.123, "bader_charge_e": 2.68}, "O": {"coordination": 3.2, "bond_A": 2.106, "bader_charge_e": -1.37}}, "mean_anion_shifts_from_fluorite_A": {"tetragonal_along_a": 0.38, "polar_along_c": -0.119, "antipolar_along_c": 0.229}, "mean_stress_in_the_plane_GPa": 0.7}, "gap_eV": {"r²SCAN+rVV10": 3.85, "HSE06": 4.97}}}, "changes": {"from": "Hf0.5Zr0.5O2 with Al on 6.25% of the cation sites and compensating vacancies on 1.56% of the O sites, as a (001) film at 0% biaxial strain", "the barrier to uniform reversal by the tetragonal structure, in meV per formula unit": {"r²SCAN+rVV10": -6.9, "r²SCAN": -8.6, "PBEsol": -5.7, "LDA": -3.8, "HSE06": -7.9, "methods_agree_on_the_sign": "yes"}, "the barrier to uniform reversal with the layers changing roles, in meV per formula unit": {"r²SCAN+rVV10": -12.9, "note": "The other case's record lists a doubt on this."}, "the barrier to uniform reversal across the cation planes, in meV per formula unit": {"r²SCAN+rVV10": 10.3, "r²SCAN": 13.2, "LDA": 4.4, "HSE06": 13.4, "methods_agree_on_the_sign": "yes"}, "the barrier on the lowest free path found, in meV per formula unit": {"r²SCAN+rVV10": -4.0, "methods_agree_on_the_sign": "yes among these, but there is no value in LDA", "note": "In the other case the free path's top may not be its true saddle. Its record lists a further doubt on this."}, "the polarisation that reverses by the tetragonal structure, in μC/cm²": {"r²SCAN+rVV10": -3.9, "r²SCAN": -4.3, "PBEsol": -3.8, "LDA": -3.1, "methods_agree_on_the_sign": "yes"}, "the polarisation that reverses across the cation planes, in μC/cm²": {"r²SCAN+rVV10": 1.6, "r²SCAN": 2.0, "PBEsol": 1.4, "LDA": 0.6, "methods_agree_on_the_sign": "yes"}}, "r²SCAN+rVV10_structure_at_the_top_with_the_layers_changing_roles": {"cell_A": [[10.585, 0.0, 0.0], [0.0, 10.138, 0.0], [0.773, 0.015, 10.101]], "fractional_positions": {"Al": "0.9958 0.9854 0.0163; 0.2160 0.5152 0.2736", "Hf": "0.0164 0.9829 0.5331; 0.9930 0.2331 0.7743; 0.0216 0.4826 0.5206; 0.9885 0.7524 0.2634; 0.2700 0.2732 0.5287; 0.2647 0.7553 0.5208; 0.4859 0.2435 0.2691; 0.4819 0.2606 0.7863; 0.5116 0.4914 0.0383; 0.5261 0.4876 0.5285; 0.4805 0.7451 0.2730; 0.7299 0.0070 0.7614; 0.7620 0.2544 0.0257; 0.7754 0.2615 0.5221; 0.7653 0.7640 0.0223", "Zr": "0.9889 0.2263 0.2521; 0.0090 0.4843 0.0308; 0.9840 0.7357 0.7590; 0.2328 0.0134 0.2702; 0.2557 0.0243 0.7585; 0.2604 0.2792 0.0470; 0.2314 0.5018 0.7752; 0.2660 0.7563 0.0371; 0.5088 0.9880 0.0275; 0.5123 0.9883 0.5286; 0.4811 0.7452 0.7691; 0.7333 0.9976 0.2684; 0.7433 0.5115 0.2597; 0.7349 0.4928 0.7721; 0.7649 0.7609 0.5267", "O": "0.1524 0.1319 0.1378; 0.0706 0.1014 0.3760; 0.1618 0.1167 0.6189; 0.0771 0.0746 0.8725; 0.1069 0.3776 0.1653; 0.1866 0.3993 0.4120; 0.1116 0.3622 0.6568; 0.1460 0.3649 0.9078; 0.1656 0.6106 0.1247; 0.0684 0.6024 0.3581; 0.1596 0.6102 0.6213; 0.0711 0.6072 0.8739; 0.1022 0.8763 0.1118; 0.1507 0.8650 0.3978; 0.1166 0.8669 0.6656; 0.4039 0.1461 0.1199; 0.3215 0.1446 0.3747; 0.4076 0.1355 0.6384; 0.3191 0.1628 0.8780; 0.3541 0.4053 0.1768; 0.4336 0.3533 0.4272; 0.3637 0.3881 0.6653; 0.3943 0.3945 0.9180; 0.4209 0.6586 0.1026; 0.3159 0.6417 0.3540; 0.4155 0.6423 0.6106; 0.3110 0.6594 0.8618; 0.3558 0.8897 0.1568; 0.4026 0.8757 0.4053; 0.3598 0.8827 0.6484; 0.3841 0.8920 0.9000; 0.6536 0.1077 0.1168; 0.5701 0.1023 0.3664; 0.6690 0.1029 0.6041; 0.5686 0.1027 0.8623; 0.6097 0.3635 0.1582; 0.6810 0.3884 0.4110; 0.6132 0.3563 0.6548; 0.6424 0.3605 0.9067; 0.6648 0.6052 0.1045; 0.5722 0.6005 0.3597; 0.6668 0.6048 0.6177; 0.5634 0.5962 0.8623; 0.6052 0.8614 0.1517; 0.6508 0.8670 0.4048; 0.6085 0.8645 0.6555; 0.6530 0.8727 0.9037; 0.9098 0.1226 0.0979; 0.8203 0.1460 0.3545; 0.9164 0.1372 0.6182; 0.8219 0.1438 0.8599; 0.8589 0.3720 0.1520; 0.9315 0.3573 0.4053; 0.8645 0.3848 0.6509; 0.9004 0.3742 0.9014; 0.9070 0.6336 0.1208; 0.8244 0.6539 0.3606; 0.9158 0.6405 0.6032; 0.8182 0.6448 0.8598; 0.8539 0.8761 0.1565; 0.9062 0.8822 0.4048; 0.8606 0.8829 0.6572; 0.9231 0.8655 0.9131"}}, "notes_on_the_results": {"doubts": ["In r²SCAN, the reversed state of the route with the layers changing roles distorted past our own limits for counting it as that phase, or changed its variant. It ended 0.30 Å rms from the pure polar phase, with 5 atoms over 0.7 Å from its sites, and 37% of the way to the monoclinic phase.", "In PBEsol, the reversed state of the route with the layers changing roles distorted past our own limits for counting it as that phase, or changed its variant. It ended 0.32 Å rms from the pure polar phase, with 5 atoms over 0.7 Å from its sites, and 38% of the way to the monoclinic phase.", "On the route with the layers changing roles none of HSE06's inner points lies above the end, so it's given no barrier.", "In PET-MAD the free path passes through a structure 37 meV per formula unit below both polar states. The barrier that is given counts from the start, and the climb out of that structure is larger.", "The structure found as the free path's top lies no higher than an end of its path in HSE06 (8.6 meV per formula unit), so it's no top there, and isn't given as a barrier."]}, "run_times": ["tighter r²SCAN+rVV10 relaxations of the phases in our DFT code, 6 runs (95 atoms): 43 to 176 s each on 8 vCPUs (AMD EPYC, Intel Xeon).", "one route's r²SCAN+rVV10 relaxations and elastic bands in our DFT code, with starts and steps from PET-MAD, 4 runs (95 atoms): 980 to 5,913 s each on 8 vCPUs (AMD EPYC, Intel Xeon).", "a search for paths with PET-MAD, and its r²SCAN+rVV10 saddles in our DFT code, 2 runs (95 atoms): 1,237 to 2,828 s each on 16 vCPUs (Intel Xeon).", "r²SCAN+rVV10 single points in our DFT code, with a search for lower electronic states and Bader charges (95 atoms): 5,864 s on 8 vCPUs (Intel Xeon).", "the phases, bands and saddle relaxed again in r²SCAN, in our DFT code, with steps from PET-MAD (95 atoms): 5,179 s on 8 vCPUs (AMD EPYC).", "tighter r²SCAN relaxations of the phases in our DFT code (95 atoms): 565 s on 8 vCPUs (Intel Xeon).", "r²SCAN single points in our DFT code, with a search for lower electronic states (95 atoms): 1,341 s on 8 vCPUs (Intel Xeon).", "the phases, bands and saddle relaxed again in PBEsol, in our DFT code, with steps from PET-MAD (95 atoms): 1,868 s on 8 vCPUs (Intel Xeon).", "tighter PBEsol relaxations of the phases in our DFT code (95 atoms): 503 s on 8 vCPUs (Intel Xeon).", "PBEsol single points in our DFT code, with a search for lower electronic states (95 atoms): 410 s on 8 vCPUs (Intel Xeon).", "the phases, bands and saddle relaxed again in LDA, in our DFT code, with steps from PET-MAD (95 atoms): 5,838 s on 8 vCPUs (Intel Xeon).", "tighter LDA relaxations of the phases in our DFT code (95 atoms): 171 s on 8 vCPUs (Intel Xeon).", "LDA single points in our DFT code, with a search for lower electronic states (95 atoms): 180 s on 8 vCPUs (Intel Xeon).", "HSE06 single points in our DFT code, with a search for lower electronic states, 4 runs (95 atoms): 13 to 74 s each on one H100.", "r²SCAN+rVV10 single points in our DFT code, with a search for lower electronic states and Berry phases (95 atoms): 2,515 s on 8 vCPUs (AMD EPYC).", "r²SCAN single points in our DFT code, with a search for lower electronic states and Berry phases (95 atoms): 2,177 s on 8 vCPUs (AMD EPYC 9755).", "PBEsol single points in our DFT code, with a search for lower electronic states and Berry phases (95 atoms): 541 s on 8 vCPUs (AMD EPYC 9755).", "LDA single points in our DFT code, with a search for lower electronic states and Berry phases (95 atoms): 760 s on 8 vCPUs (Intel Xeon)."]}